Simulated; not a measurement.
{"formula": "TlGaTe2", "space_group": "I4/mcm", "property": "Bader charges", "method": {"name": "r²SCAN+rVV10, with Bader's analysis of the density", "program": "our DFT code", "known_error": "In our tests on over 100 crystals, our DFT code's and VASP's mean charges of an element differed by 0.01 e in the median, and by about 0.3 e at most, in perchlorates, where our DFT code's match a calculation with all the electrons."}, "notes": ["A Bader charge is not an oxidation state: in a salt it's usually smaller, and in an alloy it also counts how the atoms share the space.", "Our own script averages the atoms' charges, and gives any maximum of the density on a bond between two like atoms of a non-metal or metalloid to those atoms.", "The values leave out spin–orbit coupling.", "The remaining notes are on the crystal's structure and ground state.", "Without spin–orbit coupling, a narrow gap in r²SCAN+rVV10 of a compound of Sb, Te, Hg or Tl can be too wide as well as too narrow.", "With spin–orbit coupling a gap in r²SCAN+rVV10 is usually too narrow, so it needn't be nearer the real one than the gap without."], "values": {"mean_charges_e": {"Tl": 0.49, "Ga": 0.7, "Te": -0.59}, "mean_basin_volumes_Å3": {"Tl": 28.5, "Ga": 17.1, "Te": 38.4}}, "structure": {"cell": {"a": 8.465, "c": 6.837}, "sites": [["Tl", "4a", 0, 0, 0.25], ["Ga", "4b", 0, 0.5, 0.25], ["Te", "8h", 0.1691, 0.6691, 0]], "relaxed_in": "r²SCAN+rVV10", "starting_structure": "a measured one from the Crystallography Open Database"}, "ground_state": {"method": "r²SCAN+rVV10", "program": "our DFT code", "energy_above_hull_meV_per_atom": 0, "magnetic_order": "none"}, "run_times": {"this_property": ["Our DFT code, r²SCAN+rVV10 single point with Bader charges (8 atoms, 192 k-points): 21 s on 4 vCPUs (AMD EPYC)."]}}